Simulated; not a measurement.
{"formula": "Sc4As3Te", "space_group": "Cmmm", "property": "plasma frequency and Fermi velocity", "method": {"name": "r²SCAN", "program": "The DFT code and BoltzTraP2 26.3.1", "known_error": "In our tests on 28 metals, its plasma frequencies missed the measured ones by 13% in the median and were mostly too high, most of all in the magnets Fe and FeSn, at 1.7 and 2.6 times the measured."}, "notes": ["BoltzTraP2 interpolated the bands from 504 irreducible k-points. The sums over the Fermi surface are at 300 K, without spin–orbit coupling. The plasma frequency is Drude's, unscreened. All electrons are taken to have one mean free path λ, which isn't calculated. Correlations that make electrons heavier are left out."], "caution": "The crystal's structure or ground state is in some doubt; see the notes after the results.", "structure": {"cell": {"a": 7.914, "b": 11.142, "c": 3.931}, "sites": [["Sc", "4g", 0.2698, 0, 0], ["Sc", "4j", 0, 0.2591, 0.5], ["As", "2c", 0.5, 0, 0.5], ["As", "4e", 0.25, 0.25, 0], ["Te", "2d", 0, 0, 0.5]], "relaxed_in": "r²SCAN", "starting_structure": "a calculated one from the Alexandria database"}, "values": {"plasma_frequency_eV": 3.59, "rms_fermi_velocity_1e5_m_per_s": 6.35, "resistivity_times_mean_free_path_1e-16_ohm_m2": 24.4, "lowest_plasma_frequency_eV": 3.43, "highest_plasma_frequency_eV": 3.78, "resistivity_times_mean_free_path_along_best_axis_1e-16_ohm_m2": 22.5, "resistivity_times_mean_free_path_along_worst_axis_1e-16_ohm_m2": 25.6}, "ground_state": {"method": "r²SCAN", "program": "dft", "energy_above_hull_meV_per_atom": 36, "magnetic_order": "none"}, "notes_on_the_results": {"notes": ["The plasma frequency is 3.78 eV along c, 3.57 along b and 3.43 along a, with a root mean square of 3.59.", "The resistivity times λ is 22.5 × 10⁻¹⁶ Ω m² along c, 25.5 along a and 25.6 along b, with a harmonic mean of 24.4.", "The remaining notes are on the crystal's structure and ground state.", "Another structure of this formula, one built by analogy with a form of Sc₄P₃Te, in space group P6_3/mmc, lies 35 meV per atom below the crystal."]}, "run_times": {"this_property": ["r²SCAN single point with band energies (8 atoms, 250 k-points, bands at 80 k-points): 14 s on 4 vCPUs (AMD EPYC).", "r²SCAN single point with band energies, 4 runs (8 atoms, 250 k-points): from 9 s (bands at 320 k-points) to 16 s (bands at 504 k-points) on 16 vCPUs (AMD EPYC), summing to 52 s.", "BoltzTraP2, band interpolation and Boltzmann transport, 3 runs (8 atoms, 6 bands): from 5 s (504 irreducible k-points) to 6 s (198 irreducible k-points) on 4 vCPUs (AMD EPYC), summing to 17 s.", "Together these used 16 vCPU-minutes."]}}